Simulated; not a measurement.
{"formula": "ScPt3Al2", "space_group": "P6_3/mmc", "property": "optical response and colour of a metal", "method": {"name": "r²SCAN", "program": "dft", "known_error": "In our tests on 21 metals, its reflectance near 633 nm missed the measured one by 4 percentage points in the median, but by 19 to 28 in copper, TiN and AuAl₂, and in an earlier test by 38 in VN."}, "notes": ["The spectrum is that of independent particles, without local fields or spin–orbit coupling. The free electrons' damping isn't calculated, but taken as 0.1 eV. The transitions between bands are smeared by 0.1 eV, and their lifetimes, which would smooth peaks and dips, are left out.", "A reflectance is a flat surface's at normal incidence, and the colour is that of its mirror reflection in daylight. They and ε are means over polarisations. The film is free-standing and has that mean ε, and the sunlight is AM1.5G. The sphere is far smaller than the wavelength, and a value for a range is a mean over photon energy. The dip is the lowest clear local minimum from 390 to 750 nm, and its place is only rough.", "The lowest plasmon is taken as the first energy at which ε₁ rises through zero with an ε₂ under 2, or under 5 if that zero is sharp. The strongest peak of energy loss can lie far higher. Over 8 eV ε₁ often grazes zero, so the plasmon can be many eV wide, and another zero could have counted. Its energy hasn't been tested against measurement."], "values": {"unscreened_plasma_energy_of_free_electrons_eV": 4.35, "least_unscreened_plasma_energy_over_polarisations_eV": 3.31, "polarisation_of_plasmon_and_onset": "across c", "lowest_plasmon_eV": 17.4, "interband_onset_eV": null, "reflectance_percent": {"450 nm": 43, "550 nm": 41, "633 nm": 46, "650 nm": 47}, "permittivity_at_633_nm": {"ε1": 0.88, "ε2": 14}, "dip_in_reflectance": {"wavelength_nm": 510, "reflectance_percent": 38}, "interband_ε2": {"0.5 eV": 29, "0.75 eV": 29, "1 eV": 41, "1.25 eV": 29, "1.5 eV": 18, "2 eV": 14, "3 eV": 12, "5 eV": 10}, "colour_CIELAB": {"L*": 71, "a*": 6, "b*": 0, "C*": 6}, "sunlight_absorbed_by_an_opaque_piece_percent": 45, "daylight_through_a_10_nm_film_percent": 35, "width_of_hyperbolic_range_eV": 0.0, "absorption_of_a_small_sphere_in_water_um2_per_um3": {"400 to 700 nm": 16, "700 to 1350 nm": 6.4}, "mean_interband_ε2_from_800_to_2500_nm": 29}, "structure": {"cell": {"a": 4.272, "c": 12.106}, "sites": [["Sc", "2b", 0, 0, 0.25], ["Pt", "2a", 0, 0, 0], ["Pt", "4f", "1/3", "2/3", 0.1316], ["Al", "4f", "1/3", "2/3", 0.5809]], "relaxed_in": "r²SCAN", "starting_structure": "a guess, made by putting other elements into another crystal's structure, and relaxing or resizing it with learned potentials"}, "ground_state": {"method": "r²SCAN", "program": "dft", "energy_above_hull_meV_per_atom": 0, "magnetic_order": "none"}, "notes_on_the_results": {"notes": ["The free electrons' plasma energy is 4.35 eV (4.8 across c and 3.3 along c). The plasmon is given for light polarised across c, where the crystal conducts best. That polarisation's ε₁ first rises through zero at 2.15 eV, but with an ε₂ of 9.8 that is too damped to count as a plasmon. The lowest zero that is sharp, or has little loss, is the plasmon at 17.40 eV.", "Up to 8 eV, the mean ε₂ of the transitions between bands has a local peak of 41 at 1.0 eV. For light polarised across c, the ε₂ of the transitions between bands is already over 1 at 0.3 eV, the lowest energy that is looked at, so no onset is given. A clear window, in which it stays under 1 just above the plasmon, is looked for only where the plasmon lies under 5 eV.", "At 633 nm, by axis, ε is −0.26 + 11i across c and 3.2 + 19i along c. Depending on the polarisation, it reflects 45% across c and 50% along c, a contrast of 5 points.", "Between 0.5 and 5 eV, a small sphere of it in water absorbs with its most prominent peak at 2.20 eV, where its cross-section for each volume is 18 μm² per μm³ and ε is 0.65 + 9.1i for the polarisation that absorbs most. By 5 eV that cross-section has risen further, to 50. The sphere's plasmon needs ε₁ near −3.5 and a small ε₂.", "From 7.01 eV to 8 eV, the highest that is looked at, ε₁ is negative for one polarisation and positive for another, and that is the widest of several such stretches. But to count as hyperbolic it has to be larger in size than ε₂ in both, and no such range is 0.05 eV wide. Within that stretch it comes nearest at 7.99 eV, where ε is −1.2 + 4.9i across c and 1.5 + 4.8i along c."]}, "run_times": {"this_property": ["r²SCAN single point with independent-particle optics (12 atoms, 400 k-points, 171 bands, k·p interpolation between the k-points): 1.9 min on 4 vCPUs (AMD EPYC)."]}}